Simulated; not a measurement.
{"formula": "CuSe6F2", "space_group": "P-1", "property": "effective masses", "method": {"name": "r²SCAN+rVV10 without spin–orbit coupling or phonons, as the bare bands' conductivity masses, averaged over each edge's carriers at 300 K", "program": "The DFT code and BoltzTraP2 26.3.1", "known_error": "We have no test on magnets, whose masses depend strongly on the functional."}, "notes": ["A carrier's mass is the harmonic mean over directions.", "The distance to the next band is the least at one k-point, among the states within 0.1 eV of the edge.", "The moments are held in their order, which a real crystal may have lost at 300 K. Another order, even of nearly the same energy, can halve or double a heavy mass.", "The remaining notes are on the crystal's structure and ground state.", "Without a U, the gap in r²SCAN+rVV10 of a compound with moments on an open d shell can be several times too narrow.", "r²SCAN+rVV10 can choose the wrong magnetic order, or give one to a crystal that really has none."], "caution": "Some of these results are doubtful; see the notes after them.", "values": {"electron_mass_mₑ": 2.1, "electron_masses_by_direction_mₑ": {"at 9° from [01−1]": 0.99, "at 10° from [1−1−1]": 3.5, "at 21° from the normal to the bc plane": 6.0}, "electron_density_of_states_mass_mₑ": 2.9, "effective_density_of_conduction_states_at_300_K_per_cm3": 1.2e+20, "distance_to_the_next_conduction_band_of_its_spin_eV": 0.81, "hole_mass_mₑ": 1.9, "hole_masses_by_direction_mₑ": {"at 19° from b": 0.93, "at 14° from the normal to the bc plane": 3.6, "at 15° from the normal to the ab plane": 4.5}, "hole_density_of_states_mass_mₑ": 3.2, "effective_density_of_valence_states_at_300_K_per_cm3": 1.4e+20, "distance_to_the_next_valence_band_of_its_spin_eV": 0.25}, "structure": {"cell": {"a": 4.2, "b": 7.05, "c": 7.146, "alpha": 76.4, "beta": 104.73, "gamma": 96.57}, "sites": [["Cu", "1a", 0, 0, 0], ["Se", "2i", 0.2104, 0.7858, 0.5229], ["Se", "2i", -0.0128, 0.4238, 0.2229], ["Se", "2i", 0.203, 0.2753, 0.7567], ["F", "2i", 0.3572, 0.0581, 0.1886]], "relaxed_in": "r²SCAN+rVV10", "starting_structure": "a calculated one from the Alexandria database"}, "ground_state": {"method": "r²SCAN+rVV10", "program": "dft", "energy_above_hull_meV_per_atom": 111, "magnetic_order": "antiferromagnetic"}, "notes_on_the_results": {"notes": ["The gap of these bands, 0.58 eV, is well under HSE06's, 1.56, but HSE06 can overstate the gaps of such compounds, so either may be the nearer.", "The magnetic cell is twice as large as the crystal's primitive cell. That folds the bands, so the next band can be the same one, brought from another wavevector.", "The remaining notes are on the crystal's structure and ground state.", "The crystal's relaxation moved far from the starting structure.", "Started from a learned potential's guess instead, DFT relaxes the crystal into another form, with space group C2/m and 21.99 Å³ per atom, which is 10 meV per atom lower, and which the energy above the hull doesn't count."]}, "run_times": {"this_property": ["r²SCAN+rVV10 single point with band energies, 6 runs (18 atoms, 120 k-points, spin-polarised): from 27 s (bands at 2 k-points) to 99 s (bands at 320 k-points) on 16 vCPUs (AMD EPYC), summing to 6.8 min.", "BoltzTraP2, band interpolation and Boltzmann transport (18 atoms, 6 bands, 584 irreducible k-points): 7 s on 4 vCPUs (Intel Xeon).", "Together these used 1.8 vCPU-hours."]}}